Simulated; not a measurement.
{"formula": "SrCo2SbF8", "space_group": "P-1", "property": "a calculation that gave no result", "of": {"calculation": "a sum over the Fermi surface"}, "method": {"name": "a sum over the Fermi surface, for the crystal as relaxed in r²SCAN+U (U = 2.3 eV on Co)", "program": "dft"}, "notes": ["The remaining notes are on the crystal's structure and ground state.", "r²SCAN+U can choose the wrong magnetic order, or give one to a crystal that really has none."], "caution": "The crystal's structure or ground state is in some doubt; see the notes after the results.", "structure": {"cell": {"a": 4.02, "b": 5.385, "c": 7.757, "alpha": 83.99, "beta": 88.63, "gamma": 83.01}, "sites": [["Sr", "1a", 0, 0, 0], ["Co", "2i", 0.4627, 0.4656, 0.2243], ["Sb", "1b", 0, 0, 0.5], ["F", "2i", 0.0586, 0.7308, 0.7568], ["F", "2i", 0.0877, 0.752, 0.2844], ["F", "2i", 0.443, 0.2386, 0.4618], ["F", "2i", 0.4517, 0.2693, 0.9901]], "relaxed_in": "r²SCAN+U (U = 2.3 eV on Co)", "starting_structure": "a calculated one from the Alexandria database"}, "ground_state": {"method": "r²SCAN+U", "program": "dft", "energy_above_hull_meV_per_atom": 281, "magnetic_order": "ferromagnetic", "kind_of_order_is_decided_in_this_method": false}, "notes_on_the_results": {"notes": ["The sums over the Fermi surface didn't settle. Its pockets are too small for the densest k-meshes that were used.", "The remaining notes are on the crystal's structure and ground state.", "The magnetic order is undecided, since the lowest states are too close to rank with confidence.", "The ground state's Fermi level lies about 0.2 eV above a gap of about 1.9 eV, with 1 electron between them for every 12 atoms, and about 0.2 eV below a gap of about 0.4 eV, with 1 hole between them for every 12 atoms.", "The crystal comes out as a metal with its U, which suits insulators: a U favours moments, and an order of charges or orbitals that would open a gap can be missed."]}, "run_times": {"this_calculation": ["r²SCAN+U single point with band energies, 31 runs (12 atoms, 720 k-points, spin-polarised): from 43 s (bands at 242 k-points) to 1.7 min (bands at 773 k-points) on 16 vCPUs, summing to 36 min.", "BoltzTraP2, band interpolation and Boltzmann transport, 3 runs (12 atoms, 2 bands): from 2 s (242 irreducible k-points) to 10 s (1,760 irreducible k-points) on 4 vCPUs (Intel Xeon), summing to 15 s.", "BoltzTraP2, band interpolation and Boltzmann transport, 2 runs (12 atoms, 2 bands): 45 s (4,994 irreducible k-points) and 9.0 min (14,689 irreducible k-points) on 32 vCPUs (Intel Xeon).", "Together these used 15 vCPU-hours."]}}